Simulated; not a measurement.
{"formula": "Sr3CoTaO7", "space_group": "Aea2", "property": "refractive index and optical absorption", "method": {"name": "r²SCAN+U by independent particles, moved to HSE06's gap, without excitons, local fields, phonons or spin–orbit coupling", "program": "dft", "known_error": "We have no test on magnets, and in our tests on 54 other crystals with direct gaps over 1.2 eV, it missed the refractive index measured below the gap by 3% on average."}, "notes": ["In a magnet one shift for all transitions is crude, and those within an ion's own shell, which colour many such crystals, are missing.", "The onsets share the error of HSE06's gap. In our tests on 44 magnetic insulators of 3d metals, HSE06 missed the measured gap, mostly an edge of absorption, by 0.7 eV on average, and was usually too wide.", "Coordinates of k are in the reciprocal axes of the conventional cell.", "The remaining notes are on the crystal's structure and ground state.", "In our tests on oxides, the gap in r²SCAN with a U missed measured ones by 0.5 eV on average, and was about as often too wide as too narrow.", "r²SCAN+U can choose the wrong magnetic order, or give one to a crystal that really has none.", "With a U, an order of the d orbitals can distort a crystal far more than it really does."], "caution": "Some of these results are doubtful; see the notes after them.", "structure": {"cell": {"a": 5.489, "b": 5.49, "c": 21.509}, "sites": [["Sr", "4a", 0, 0, 0], ["Sr", "4a", 0, 0, 0.1639], ["Sr", "4a", 0, 0, 0.3747], ["Co", "4a", 0, 0, 0.5764], ["Ta", "4a", 0, 0, 0.7765], ["O", "4a", 0, 0, 0.4832], ["O", "4a", 0, 0, 0.6883], ["O", "4a", 0, 0, 0.8723], ["O", "8b", 0.1976, 0.1975, 0.2796], ["O", "8b", 0.2398, 0.2621, 0.0848]], "relaxed_in": "r²SCAN+U (U = 2.3 eV on Co)", "starting_structure": "a calculated one from the Materials Project"}, "values": {"refractive_index_at_long_wavelengths": 2.05, "electronic_permittivity": 4.22, "refractive_index_at_589_nm": 2.13, "refractive_index_at_589_nm_by_polarisation": {"along a": 2.16, "along b": 2.16, "along c": 2.07}, "birefringence_at_long_wavelengths": 0.057, "birefringence_at_589_nm": 0.092, "abbe_number": null, "onset_of_direct_absorption_at_1_per_μm_eV": 3.0, "onset_above_band_gap_eV": 0.54, "onset_of_direct_absorption_at_10_per_μm_eV": 3.79, "direct_absorption_at_589_nm_per_μm": 0, "efficiency_of_an_ideal_solar_cell_0.5_μm_thick_by_direct_absorption_percent": 3.4}, "ground_state": {"method": "r²SCAN+U", "program": "dft", "energy_above_hull_meV_per_atom": 26, "magnetic_order": "antiferromagnetic", "kind_of_order_is_decided_in_this_method": false}, "notes_on_the_results": {"notes": ["Every transition is moved up by 1.28 eV, which makes the least direct gap 2.94 eV, as in HSE06. The band gap in HSE06 is 2.46 eV, and without phonons nothing is absorbed between the two.", "The transition across r²SCAN+U's least direct gap, at the zone-boundary point k = (0.5, 0, 1), is forbidden or nearly so: its Kane energy 2|p|²/m is under 0.01 eV. No transition at that point up to 3.0 eV higher has a mean Kane energy of 1 eV.", "Some polarisation reaches 1 per μm at 2.99 eV, and at 3.74 eV all of them do, a spread of 0.76 eV. By axis, it is first reached at 2.99 eV along a, 2.99 eV along b and 3.74 eV along c. In between, the strongest absorption falls back to 1.3 per μm, at 3.60 eV.", "Up to 10 eV, the mean ε₂, smoothed by 0.1 eV, has 5 peaks, of which the lowest in energy and the most prominent are 0.39 at 3.2 eV, 2.6 at 4.1 eV, 4.3 at 6.9 eV and 3.7 at 8.3 eV.", "The mean index rises by 0.0677 from 656 to 486 nm, for an Abbe number of 16.7, which doesn't count, since with phonons the crystal would absorb some of that light across its indirect gap.", "Sunlight (AM1.5G) offers 6.7 mA/cm² above the band gap of 2.46 eV, of which a film 500 nm thick on a mirror, with no reflection at its front, absorbs 1.7 by direct transitions. With only the radiative loss of a perfect absorber with that gap, a film's efficiency would be 3.4%. With so indirect a gap a real film also absorbs with a phonon's help, as silicon does, and could be far more efficient.", "The remaining notes are on the crystal's structure and ground state.", "The crystal's relaxation began in space group P1 with 48 atoms in the primitive cell, and ended within 0.03 Å of the higher symmetry of space group Aea2.", "Against the structure on which the magnetic orders were first compared, the lowest one's relaxation strains the crystal by up to 1.3% and shifts atoms by up to 0.43 Å."]}, "run_times": {"this_property": ["HSE06 single point with band energies (24 atoms, 24 k-points, bands at 6 k-points, spin-polarised): 2.7 min on 16 vCPUs (Intel Xeon).", "r²SCAN+U single point with independent-particle optics (24 atoms, 140 k-points, 70-point k-mesh for the optics, 223 bands, k·p interpolation between the k-points, spin-polarised): 9.2 min on 16 vCPUs (Intel Xeon).", "r²SCAN+U single point with independent-particle optics (24 atoms, 140 k-points, 1 k-point for the optics, 84 empty bands, spin-polarised): 7.3 min on 16 vCPUs (Intel Xeon).", "Together these used 5.1 vCPU-hours."]}}